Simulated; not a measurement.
{"formula": "LiAlSi", "space_group": "F-43m", "property": "lattice thermal conductivity", "of": {"temperature_K": 600}, "method": {"name": "the phonons' Boltzmann equation with three-phonon, four-phonon and isotope scattering, and wave-like tunnelling between branches, on forces from r²SCAN", "program": "The DFT code, phono3py 4.13 and FourPhonon 1.3, with our own scripts for the force constants", "known_error": "In our test of r²SCAN near 300 K on 44 crystals that are bonded in three dimensions, it lay typically 13% above single crystals' measured values and 50% above polycrystals', and one in ten was off by a factor of 2."}, "notes": ["The conductivity is a mean over directions, for the perfect lattice as it is at 0 K, whether or not that survives to this temperature.", "The force constants were fitted to the forces in 78 randomly displaced supercells, with Born charges found by perturbation theory with r²SCAN.", "The strongest bonds set the cubic forces' share, which says little of a loosely held atom.", "The carriers' medians are weighted by the heat that each mode carries, and that of the free path needn't be the product of the other two. These medians follow whichever modes still carry the heat, so more scattering can raise them.", "Branches are counted from the lowest at each wavevector.", "The phonons' mesh has 4,913 wavevectors, and a listed mode's share of the heat is that of all its equivalent wavevectors together. The modes nearest Γ also stand for the longer waves that the mesh misses, so their shares, and those of the lowest frequencies, depend on the mesh.", "Tunnelling between branches is in the conductivity, and is left out of the shares of the heat and of the medians.", "The grains' walls are taken to scatter every phonon.", "Wavevectors q are in the reciprocal axes of the conventional cell."], "caution": "The crystal's structure or ground state is in some doubt; see the notes after the results.", "values": {"conductivity_W_per_m_K": 9.3, "isotopically_pure_conductivity_W_per_m_K": 9.4, "conductivity_in_100_nm_grains_W_per_m_K": 6.8, "frequency_below_which_heat_is_carried_in_100_nm_grains_cm-1": {"50%": 160, "90%": 271}, "percent_of_heat_by_the_lowest_three_branches_in_100_nm_grains": 89, "lattice_thermal_diffusivity_mm2_per_s": 4.1, "isochoric_heat_capacity_MJ_per_m3_K": 2.29, "heat_carriers": {"median_free_path_nm": 15, "median_speed_km_per_s": 4.6, "median_lifetime_ps": 2.7, "percent_of_heat_capacity_that_carries_half_the_heat": 2.3}, "frequency_below_which_heat_is_carried_cm-1": {"50%": 135, "90%": 245}, "percent_of_heat_by_frequency_cm-1": {"0 to 50": 13, "50 to 100": 26, "100 to 150": 17, "150 to 200": 25, "200 to 250": 9, "250 to 300": 6, "over 300": 4}, "percent_of_heat_by_branch": {"1": 26, "2": 32, "3": 33, "4": 3, "5": 3, "6": 1, "7 to 9": 1}, "modes_that_carry_the_most_heat": [{"branch": 3, "at": "q = (1/17, 1/17, 1/17)", "equivalent_wavevectors": 8, "frequency_cm-1": 50, "speed_km_per_s": 8.7, "lifetime_ps": 28, "percent_of_heat": 5.4}, {"branch": 3, "at": "q = (2/17, 0, 0)", "equivalent_wavevectors": 6, "frequency_cm-1": 55, "speed_km_per_s": 8.2, "lifetime_ps": 32, "percent_of_heat": 3.9}, {"branch": 2, "at": "q = (1/17, 1/17, 1/17)", "equivalent_wavevectors": 8, "frequency_cm-1": 30, "speed_km_per_s": 5.1, "lifetime_ps": 56, "percent_of_heat": 3.8}, {"branch": 1, "at": "q = (1/17, 1/17, 1/17)", "equivalent_wavevectors": 8, "frequency_cm-1": 30, "speed_km_per_s": 5.1, "lifetime_ps": 56, "percent_of_heat": 3.8}, {"branch": 1, "at": "q = (2/17, 2/17, 0)", "equivalent_wavevectors": 12, "frequency_cm-1": 48, "speed_km_per_s": 4.9, "lifetime_ps": 39, "percent_of_heat": 2.9}, {"branch": 3, "at": "q = (3/17, 1/17, 1/17)", "equivalent_wavevectors": 24, "frequency_cm-1": 92, "speed_km_per_s": 8.1, "lifetime_ps": 6.6, "percent_of_heat": 2.3}, {"branch": 2, "at": "q = (3/17, 1/17, 1/17)", "equivalent_wavevectors": 24, "frequency_cm-1": 59, "speed_km_per_s": 5.2, "lifetime_ps": 12, "percent_of_heat": 1.8}, {"branch": 2, "at": "q = (2/17, 2/17, 0)", "equivalent_wavevectors": 12, "frequency_cm-1": 53, "speed_km_per_s": 5.4, "lifetime_ps": 16, "percent_of_heat": 1.4}], "heat_capacity_weighted_anharmonic_linewidth_percent_of_frequency": 1.8, "cubic_forces_at_classical_thermal_displacements_percent_of_harmonic": 27, "four_phonon_percent_of_heat_carrying_phonons_scattering": 11, "tunnelling_percent_of_conductivity": 2}, "structure": {"cell": {"a": 5.918}, "sites": [["Li", "4a", 0, 0, 0], ["Al", "4b", 0.5, 0.5, 0.5], ["Si", "4c", 0.25, 0.25, 0.25]], "relaxed_in": "r²SCAN", "starting_structure": "a measured one from the Crystallography Open Database"}, "ground_state": {"method": "r²SCAN", "program": "dft", "energy_above_hull_meV_per_atom": 0, "magnetic_order": "none"}, "notes_on_the_results": {"notes": ["The conductivity would be 14% higher without four-phonon scattering, and 3% lower in the relaxation-time approximation.", "Our own correction for the longest sound waves, which phono3py's mesh samples poorly, gives 9% of the conductivity.", "By the fitted force constants, the lowest optical mode at Γ is 354 cm⁻¹, with 70% of its kinetic energy on Li and 29% on Al; and the lowest mode of the waves that double the cell, at L, is 129 cm⁻¹, moving the atoms mostly across the wavevector, with 49% of its kinetic energy on Si, 41% on Al and 10% on Li.", "A separate calculation of its harmonic spectrum, by frozen waves, found no imaginary mode at its own wavevectors.", "The remaining notes are on the crystal's structure and ground state.", "In r²SCAN, a gap as narrow as this crystal's is often half the real one, or less."]}, "run_times": {"this_property": ["Drawing of randomly displaced supercells: 1 s on 4 vCPUs (AMD EPYC).", "r²SCAN single point, 39 runs: from 4 s (21 atoms, 60 k-points) to 13 s (30 atoms, 80 k-points) on 16 vCPUs, summing to 4.6 min.", "r²SCAN single point, 41 runs: from 7 s (18 atoms, 60 k-points) to 33 s (30 atoms, 50 k-points) on 4 vCPUs, summing to 12 min.", "r²SCAN single point, 2 runs (30 atoms, 80 k-points): 3 s each on one H100 GPU.", "r²SCAN DFPT permittivity and Born charges with their ground state (3 atoms, 7×7×7 k-mesh, 9×9×9 k-mesh for the density and further k-points of its own for the field's response): 7 s on 4 vCPUs (AMD EPYC 9R45).", "phono3py and FourPhonon, phonon Boltzmann transport with three-phonon scattering and randomly sampled four-phonon processes, after a fit of force constants to given forces (3 atoms, 4,913 three-phonon q-points): 89 s on 16 vCPUs (AMD EPYC).", "Together these used 2.4 vCPU-hours and 5 s of an H100."]}}